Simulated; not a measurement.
{"formula": "Ba2CuAu6Sn", "space_group": "C2/m", "property": "plasma frequency and Fermi velocity", "method": {"name": "r²SCAN", "program": "The DFT code and BoltzTraP2 26.3.1", "known_error": "In our tests on 28 metals, its plasma frequencies missed the measured ones by 13% in the median and were mostly too high, most of all in the magnets Fe and FeSn, at 1.7 and 2.6 times the measured."}, "notes": ["BoltzTraP2 interpolated the bands from 1656 irreducible k-points. The sums over the Fermi surface are at 300 K, without spin–orbit coupling. The plasma frequency is Drude's, unscreened. All electrons are taken to have one mean free path λ, which isn't calculated. Correlations that make electrons heavier are left out."], "structure": {"cell": {"a": 12.391, "b": 6.428, "c": 8.22, "beta": 128.5}, "sites": [["Ba", "4i", 0.258, 0, 0.7043], ["Cu", "2a", 0, 0, 0], ["Au", "4i", 0.245, 0, 0.1267], ["Au", "8j", 0.0303, 0.2277, 0.7787], ["Sn", "2d", 0, 0.5, 0.5]], "relaxed_in": "r²SCAN", "starting_structure": "a calculated one from the Alexandria database"}, "values": {"plasma_frequency_eV": 3.56, "rms_fermi_velocity_1e5_m_per_s": 6.02, "resistivity_times_mean_free_path_1e-16_ohm_m2": 25.0, "lowest_plasma_frequency_eV": 2.61, "highest_plasma_frequency_eV": 4.25, "resistivity_times_mean_free_path_along_best_axis_1e-16_ohm_m2": 18.3, "resistivity_times_mean_free_path_along_worst_axis_1e-16_ohm_m2": 42.0}, "ground_state": {"method": "r²SCAN", "program": "dft", "energy_above_hull_meV_per_atom": 71, "magnetic_order": "none"}, "notes_on_the_results": {"notes": ["The plasma frequency is 4.25 eV at 8° from the normal to the ab plane, 3.64 along b and 2.61 at 8° from a, with a root mean square of 3.56. On their own k-mesh, these sums have 0.34 states per eV and atom at the Fermi level.", "The resistivity times λ is 18.3 × 10⁻¹⁶ Ω m² at 7° from the normal to the ab plane, 24.1 along b and 42.0 at 7° from a, with a harmonic mean of 25.0."]}, "run_times": {"this_property": ["r²SCAN single point with band energies, 8 runs (10 atoms, 180 k-points): from 13 s (bands at 86 k-points) to 78 s (bands at 828 k-points) on 16 vCPUs (Intel Xeon), summing to 5.7 min.", "BoltzTraP2, band interpolation and Boltzmann transport, 4 runs (10 atoms, 4 bands): from 4 s (227 irreducible k-points) to 15 s (1,656 irreducible k-points) on 4 vCPUs (AMD EPYC), summing to 28 s.", "Together these used 93 vCPU-minutes."]}}